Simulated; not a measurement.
{"formula": "RbBa2Cr2Cl11", "space_group": "I4/mmm", "property": "relaxed structure and formation energy", "method": {"name": "r²SCAN+U+rVV10 (U = 1 eV on Cr)", "program": "dft", "known_error": "On oxides and halides with a U in our tests, it missed measured formation enthalpies by 0.03 eV per atom and volumes by 2% on average. Its competing phases and elements may have used any of our builds. Put on one zero, their energies agreed within 0.13 meV per atom in nine of ten, but about one magnetic run in fifty ended in another state."}, "notes": ["A learned potential took the relaxation's first steps, and DFT finished it. No distortion of lower symmetry was looked for, except any that an order of spins or orbitals brings, so the crystal may be unstable against one.", "The hull is built from a list of measured and predicted phases of these elements, in the same method. Most of those were relaxed by a learned potential and then loosely by DFT, which in a few left the potential's cell as it was.", "The energies of the metals with a U, and of O₂, F₂ and Cl₂, each have a shift that is fitted to measured formation enthalpies.", "A label such as Cl1 counts that element's sites, in the structure's order.", "The formation energy is relative to bcc Rb, bcc Ba, Cr's fitted energy and Cl₂'s fitted energy.", "Our list of phases has no other structure of this formula, so none was compared.", "In our tests on five chlorides and bromides, the gap in r²SCAN with a U was up to 1.5 eV too narrow.", "r²SCAN+U+rVV10 can choose the wrong magnetic order, or give one to a crystal that really has none."], "structure": {"cell": {"a": 6.886, "c": 18.611}, "sites": [["Rb", "2a", 0, 0, 0], ["Ba", "4d", 0, 0.5, 0.25], ["Cr", "4e", 0, 0, 0.3738], ["Cl", "2b", 0, 0, 0.5], ["Cl", "4e", 0, 0, 0.2491], ["Cl", "16m", 0.2409, 0.2409, 0.3695]], "relaxed_in": "r²SCAN+U+rVV10 (U = 1 eV on Cr)", "before_relaxation": {"source": "a calculated one, made by putting other elements into a structure from the Materials Project or the Crystallography Open Database and relaxing it with the learned potential PET-OMat", "space_group": "I4/mmm", "cell": {"a": 7.072, "c": 18.673}, "sites": [["Rb", "2a", 0, 0, 0], ["Ba", "4d", 0, 0.5, 0.25], ["Cr", "4e", 0, 0, 0.3727], ["Cl", "2b", 0, 0, 0.5], ["Cl", "4e", 0, 0, 0.2484], ["Cl", "16m", 0.2355, 0.2355, 0.3683]]}}, "values": {"formation_energy_eV_per_atom": -2.099, "energy_above_hull_meV_per_atom": 23, "band_gap_eV": 2.76, "gap_is_direct": true, "least_direct_gap_eV": 2.76, "density_g_per_cm3": 3.21, "volume_Å3_per_atom": 27.58, "magnetic_order": "antiferromagnetic", "kind_of_order_is_decided_in_this_method": true, "net_moment_μB_per_formula_unit": 0.0, "dimensions_of_bonding": 3, "is_polar": false, "nearest_neighbours_Å": {"Cr–Cl": 2.32, "Ba–Cl": 3.3, "Rb–Cl": 3.5}, "neighbours": {"Rb": "8 Cl at 3.50 Å [distorted RbCl₈ cube]", "Ba": "12 Cl (8 at 3.30 and 4 at 3.44 Å) [BaCl₁₂ cuboctahedron]", "Cr": "6 Cl (1 at 2.32 and 5 at 2.35 Å) [CrCl₆ octahedron]", "Cl1": "2 Cr at 2.35 Å (180° apart)", "Cl2": "1 Cr at 2.32 Å and 4 Ba at 3.44 Å", "Cl3": "1 Cr at 2.35 Å, 2 Ba at 3.30 Å and 1 Rb at 3.50 Å"}, "lowest_mixture_of_other_formulas": [{"formula": "BaCl2", "space_group": "Pnma", "share_of_atoms": 0.375, "formation_energy_eV_per_atom": -2.955, "structure_is_from": "the Materials Project"}, {"formula": "CrCl3", "space_group": "R-3", "share_of_atoms": 0.333, "formation_energy_eV_per_atom": -1.428, "structure_is_from": "the Materials Project"}, {"formula": "Rb3Cr2Cl9", "space_group": "P6_3/mmc", "share_of_atoms": 0.292, "formation_energy_eV_per_atom": -1.846, "structure_is_by_analogy": true}], "energy_above_that_mixture_meV_per_atom": 23}, "notes_on_the_results": {"notes": ["Through its 12 Cl, Ba shares faces with 4 Ba and 4 Cr, and corners with 4 Ba. Through its 6 Cl, Cr shares faces with 4 Ba, and a corner with 1 Cr (Cr–Cl–Cr 180°). That count leaves out Rb.", "Occupations of the d shells' natural orbitals, out of 1 for each spin, with U = 1 eV on Cr: Cr, majority 0.98 × 3, 0.38, 0.36 and minority 0.26, 0.25, 0.09 × 2, 0.08.", "The band gap is direct, at the zone-boundary point k = (0, 0, 1). Here k is in the reciprocal axes of the conventional cell."]}, "run_times": {"relaxation_and_ground_state": ["The learned potential PET-OMat, first guess at the structure, which DFT may not use (16 atoms): 7 s on 4 vCPUs (AMD EPYC).", "r²SCAN+U+rVV10 single point, 6 runs (spin-polarised): from 18 s (16 atoms, 16 k-points, light settings) to 72 s (32 atoms, 8 k-points, light settings) on 4 vCPUs (Intel Xeon), summing to 3.9 min.", "r²SCAN+U+rVV10 single point, 6 runs (spin-polarised): from 11 s to 25 s (both of those: 16 atoms, 100 k-points) on 16 vCPUs (Intel Xeon), summing to 1.8 min.", "r²SCAN+U+rVV10 relaxation (16 atoms, 32 k-points, spin-polarised, 5 steps): 13 s on 16 vCPUs (Intel Xeon).", "r²SCAN+U+rVV10 single point (16 atoms, 16 k-points, light settings): 72 s on 4 vCPUs (Intel Xeon).", "r²SCAN+U+rVV10 single point with band energies, 3 runs (16 atoms, 100 k-points, spin-polarised): from 35 s (bands at 22 k-points) to 46 s (bands at 40 k-points) on 16 vCPUs (Intel Xeon), summing to 2.0 min.", "Together these used 86 vCPU-minutes."]}}